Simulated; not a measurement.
{"formula": "Mn4ZnAlC2", "space_group": "P-6m2", "property": "Bader charges", "method": {"name": "r²SCAN, with Bader's analysis of the density", "program": "our DFT code", "known_error": "In our tests on over 100 crystals, our DFT code's and VASP's mean charges of an element differed by 0.01 e in the median, and by about 0.3 e at most, in perchlorates, where our DFT code's match a calculation with all the electrons."}, "notes": ["Sites are numbered by element in the order of the structure's list, and are given only where an element's atoms differ by 0.05 e or more.", "A Bader charge is not an oxidation state: in a salt it's usually smaller, and in an alloy it also counts how the atoms share the space.", "Our own script averages the atoms' charges, and gives any maximum of the density on a bond between two like atoms of a non-metal or metalloid to those atoms.", "Electrons between the atoms, as in an electride, count as an atom's unless the density has a maximum there.", "The remaining notes are on the crystal's structure and ground state.", "r²SCAN can give a metal moments that are too large, or that the real one lacks, and can choose the wrong order."], "structure": {"cell": {"a": 2.874, "c": 12.755}, "sites": [["Mn", "2g", 0, 0, 0.335], ["Mn", "2h", "1/3", "2/3", 0.166], ["Zn", "1a", 0, 0, 0], ["Al", "1d", "1/3", "2/3", 0.5], ["C", "2i", "2/3", "1/3", 0.2496]], "relaxed_in": "r²SCAN", "starting_structure": "a calculated one, made by putting other elements into a structure from the Materials Project or the Crystallography Open Database and relaxing it with the learned potential PET-OMat"}, "values": {"mean_charges_e": {"Mn": 0.68, "Zn": -0.27, "Al": 0.29, "C": -1.37}, "charges_of_unlike_sites_e": {"Mn1": 0.53, "Mn2": 0.83}, "mean_basin_volumes_Å3": {"Mn": 10.7, "Zn": 15.8, "Al": 14.0, "C": 9.3}}, "ground_state": {"method": "r²SCAN", "program": "our DFT code", "energy_above_hull_meV_per_atom": 11, "magnetic_order": "antiferromagnetic"}, "run_times": {"this_property": ["Our DFT code, r²SCAN single point with Bader charges (8 atoms, 1,156 k-points, spin-polarised): 27 s on 16 vCPUs (AMD EPYC)."]}}